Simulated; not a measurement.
{"formula": "SnS", "space_group": "Pnma", "property": "effective masses", "method": {"name": "r²SCAN+rVV10 without spin–orbit coupling or phonons, as the bare bands' conductivity masses, averaged over each edge's carriers at 300 K", "program": "The DFT code and BoltzTraP2 26.3.1", "known_error": "In our tests against HSE06 with spin–orbit coupling, r²SCAN's mean masses were 8% off for the electrons of 12 semiconductors and 13% off for the holes of nine, which were mostly too light."}, "notes": ["The layers lie in the bc plane.", "A carrier's mass is the harmonic mean over directions.", "The distance to the next band is the least at one k-point, among the states within 0.1 eV of the edge.", "Coordinates of k are in the reciprocal axes of the conventional cell.", "The remaining notes are on the crystal's structure and ground state.", "A crystal with this formula and space group has been made, but this one began from another, predicted structure, and needn't have the same arrangement of atoms."], "caution": "The crystal's structure or ground state is in some doubt; see the notes after the results.", "values": {"electron_mass_mₑ": 0.2, "electron_masses_by_direction_mₑ": {"along c": 0.17, "along a": 0.2, "along b": 0.24}, "electron_mass_within_layers_mₑ": 0.2, "electron_density_of_states_mass_mₑ": 0.31, "effective_density_of_conduction_states_at_300_K_per_cm3": 4.4e+18, "conduction_bottom_at": "zone-boundary point k = (0, 0.5, 0.5)", "distance_to_the_next_conduction_band_eV": 0.0, "hole_mass_mₑ": 0.26, "hole_masses_by_direction_mₑ": {"along b": 0.15, "along a": 0.25, "along c": 1.0}, "hole_mass_within_layers_mₑ": 0.26, "hole_density_of_states_mass_mₑ": 0.51, "effective_density_of_valence_states_at_300_K_per_cm3": 9.1e+18, "valence_top_at": "near k = (0, 0, 0.15)", "distance_to_the_next_valence_band_eV": 0.37}, "measured": ["Measured: electron mass 0.45 m_e (density-of-states, approximate).", "Measured: electron mass 0.45 m_e (orthorhombic, density-of-states).", "Measured: hole mass 0.95 m_e (orthorhombic, density-of-states).", "Measured: hole mass 0.2 m_e (orthorhombic, single crystal, in the basal plane, infrared free-carrier reflection)."], "structure": {"cell": {"a": 8.415, "b": 3.935, "c": 5.91}, "sites": [["Sn", "4c", 0.119, 0.25, 0.1781], ["S", "4c", 0.1735, 0.25, 0.618]], "relaxed_in": "r²SCAN+rVV10", "starting_structure": "a calculated one from the Alexandria database"}, "ground_state": {"method": "r²SCAN+rVV10", "program": "dft", "energy_above_hull_meV_per_atom": 11, "magnetic_order": "none"}, "notes_on_the_results": {"notes": ["Two bands meet at the conduction bottom.", "The remaining notes are on the crystal's structure and ground state.", "The crystal lies 11 meV per atom above another structure of this formula, a measured one (COD 8104281) in space group Pnma too but with its atoms arranged differently.", "In r²SCAN+rVV10, a gap as narrow as this crystal's is often half the real one, or less."]}, "run_times": {"this_property": ["r²SCAN+rVV10 single point with band energies (8 atoms, 120 k-points, bands at 60 k-points): 14 s on 4 vCPUs (AMD EPYC).", "r²SCAN+rVV10 single point with band energies, 5 runs (8 atoms, 120 k-points): from 9 s (bands at 251 k-points) to 13 s (bands at 320 k-points) on 16 vCPUs (AMD EPYC), summing to 54 s.", "BoltzTraP2, band interpolation and Boltzmann transport (8 atoms, 4 bands, 725 irreducible k-points): 22 s on 4 vCPUs (AMD EPYC).", "Together these used 17 vCPU-minutes."]}}